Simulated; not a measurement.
{"formula": "LaNi3Pt2", "space_group": "P6/mmm", "property": "optical response and colour of a metal", "method": {"name": "r²SCAN", "program": "dft", "known_error": "In our tests on 21 metals, its reflectance near 633 nm missed the measured one by 4 percentage points in the median, but by 19 to 28 in copper, TiN and AuAl₂, and in an earlier test by 38 in VN."}, "notes": ["The spectrum is that of independent particles, without local fields or spin–orbit coupling. The free electrons' damping isn't calculated, but taken as 0.1 eV. The transitions between bands are smeared by 0.1 eV, and their lifetimes, which would smooth peaks and dips, are left out.", "A reflectance is a flat surface's at normal incidence, and the colour is that of its mirror reflection in daylight. They and ε are means over polarisations. The film is free-standing and has that mean ε, and the sunlight is AM1.5G. The sphere is far smaller than the wavelength, and a value for a range is a mean over photon energy.", "These are the figures of the magnetic order that is given, and can change much with that order. The plasma energy and colour can be far off if the moments are false. r²SCAN misplaces the f levels of La, so the transitions from or to them are unreliable.", "The lowest plasmon is taken as the first energy at which ε₁ rises through zero with an ε₂ under 2, or under 5 if that zero is sharp.", "The remaining notes are on the crystal's structure and ground state.", "r²SCAN can give a metal moments that are too large, or that the real one lacks, and can choose the wrong order."], "values": {"unscreened_plasma_energy_of_free_electrons_eV": 4.3, "least_unscreened_plasma_energy_over_polarisations_eV": 3.68, "polarisation_of_plasmon_and_onset": "along c", "lowest_plasmon_eV": null, "interband_onset_eV": null, "reflectance_percent": {"450 nm": 57, "550 nm": 60, "633 nm": 63, "650 nm": 64}, "permittivity_at_633_nm": {"ε1": -6.4, "ε2": 24}, "interband_ε2": {"0.5 eV": 74, "0.75 eV": 50, "1 eV": 38, "1.25 eV": 32, "1.5 eV": 29, "2 eV": 23, "3 eV": 12, "5 eV": 7.0}, "plasmonic_quality_−ε1/ε2_at_633_nm": 0.27, "colour_CIELAB": {"L*": 82, "a*": 1, "b*": 4, "C*": 4}, "sunlight_absorbed_by_an_opaque_piece_percent": 37, "daylight_through_a_10_nm_film_percent": 21, "width_of_hyperbolic_range_eV": 0.0, "absorption_of_a_small_sphere_in_water_um2_per_um3": {"400 to 700 nm": 16, "700 to 1350 nm": 4.0}, "mean_interband_ε2_from_800_to_2500_nm": 42}, "structure": {"cell": {"a": 5.195, "c": 4.159}, "sites": [["La", "1a", 0, 0, 0], ["Ni", "3g", 0.5, 0, 0.5], ["Pt", "2c", "1/3", "2/3", 0]], "relaxed_in": "r²SCAN", "starting_structure": "a calculated one from the Open Quantum Materials Database"}, "ground_state": {"method": "r²SCAN", "program": "dft", "energy_above_hull_meV_per_atom": 92, "magnetic_order": "ferromagnetic"}, "notes_on_the_results": {"notes": ["The free electrons' plasma energy is 4.30 eV (3.7 across c and 5.3 along c). The plasmon is given for light polarised along c, where the crystal conducts best. That polarisation's ε₁ first rises through zero at 7.45 eV, but with an ε₂ of 2.6 that is too damped to count as a plasmon. With such a loss a zero counts only if its width is under a fifth of its energy, and this one's width is 5.68 eV. That polarisation has no plasmon up to 24 eV.", "For light polarised along c, the ε₂ of the transitions between bands is already over 1 at 0.3 eV, the lowest energy that is looked at, so no onset is given.", "At 633 nm, depending on the polarisation, it reflects 60% across c and 70% along c, a contrast of 10 points.", "The absorption of a small sphere of it in water has no strong, clear peak between 0.5 and 5 eV, but rises to 77 μm² per μm³ by 5 eV. The sphere's plasmon needs ε₁ near −3.5 and a small ε₂.", "From 0.82 eV to 1.81 eV, ε₁ is negative for one polarisation and positive for another, and that is the widest of several such stretches. But to count as hyperbolic it has to be larger in size than ε₂ in both, and no such range is 0.05 eV wide. Within that stretch it comes nearest at 1.40 eV, where ε is 6.7 + 30i across c and −22 + 30i along c.", "The remaining notes are on the crystal's structure and ground state.", "The crystal lies 92 meV per atom above another structure of this formula, one built by analogy with a form of LaNi₃Rh₂, in space group Cmmm."]}, "run_times": {"this_property": ["r²SCAN single point with independent-particle optics (6 atoms, 1,200 k-points, 119 bands, k·p interpolation between the k-points, spin-polarised): 4.2 min on 4 vCPUs (Intel Xeon)."]}}